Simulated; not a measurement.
{"formula": "Sr2InGeTe5", "space_group": "Cmc2_1", "property": "electric field gradients and quadrupole couplings", "method": {"name": "r²SCAN+rVV10", "program": "dft", "known_error": "In our tests on 74 crystals, 83 quadrupole couplings of various elements lay typically 10% from the measured ones, and within 25% four times in five, though small ones can be far off."}, "notes": ["The gradients are for atoms at rest. Vzz is the tensor's principal value of largest size. A coupling is the size of eQVzz/h, for the isotope's tabulated quadrupole moment Q (Stone, IAEA, INDC(NDS)-0833, 2021). A site's number counts its element's sites in the structure's order.", "Spin–orbit coupling is left out, which can move the gradients at and beside In and Te. In our tests it moved some heavy elements' by next to nothing, and Bi's in Bi₂Se₃ by over half."], "caution": "Some of these results are doubtful; see the notes after them.", "values": {"sites": {"Sr1": {"Vzz_1e21_V_per_m2": 3.31, "asymmetry": 0.98, "isotope": "87Sr", "quadrupole_coupling_size_MHz": 24.4, "highest_NQR_line_MHz": 3.74}, "Sr2": {"Vzz_1e21_V_per_m2": 2.17, "asymmetry": 0.34, "isotope": "87Sr", "quadrupole_coupling_size_MHz": 16.0, "highest_NQR_line_MHz": 2.64}, "In": {"Vzz_1e21_V_per_m2": 6.61, "asymmetry": 0.33, "Vzz_axis": "towards a neighbouring Te", "isotope": "115In", "quadrupole_coupling_size_MHz": 123, "highest_NQR_line_MHz": 20.4}, "Ge": {"Vzz_1e21_V_per_m2": -6.29, "asymmetry": 0.09, "isotope": "73Ge", "quadrupole_coupling_size_MHz": 29.8, "highest_NQR_line_MHz": 4.97}, "Te1": {"Vzz_1e21_V_per_m2": -34.9, "asymmetry": 0.46}, "Te2": {"Vzz_1e21_V_per_m2": -35.7, "asymmetry": 0.04}, "Te3": {"Vzz_1e21_V_per_m2": -19.2, "asymmetry": 0.07}, "Te4": {"Vzz_1e21_V_per_m2": 38.8, "asymmetry": 0.24}, "Te5": {"Vzz_1e21_V_per_m2": 31.6, "asymmetry": 0.09}}}, "structure": {"cell": {"a": 4.407, "b": 20.149, "c": 13.308}, "sites": [["Sr", "4a", 0, 0.1093, 0], ["Sr", "4a", 0, 0.124, 0.3731], ["In", "4a", 0, 0.4256, 0.2281], ["Ge", "4a", 0, 0.2304, 0.6559], ["Te", "4a", 0, 0.0504, 0.6076], ["Te", "4a", 0, 0.2751, 0.0112], ["Te", "4a", 0, 0.2958, 0.3131], ["Te", "4a", 0, 0.362, 0.6824], ["Te", "4a", 0, 0.4982, 0.4028]], "relaxed_in": "r²SCAN+rVV10", "starting_structure": "a calculated one from the Alexandria database"}, "ground_state": {"method": "r²SCAN+rVV10", "program": "dft", "energy_above_hull_meV_per_atom": 77, "magnetic_order": "none"}, "notes_on_the_results": {"notes": ["By Löwdin's projections, In's p orbital along the axis of Vzz holds 0.56 electrons, and the two across it 0.61 each on average. These counts move charge from anions to cations, so they compare only between sites with like neighbours, and to about 0.03 electron. In our tests an imbalance of under 0.2 electron followed the gradient poorly.", "At Sr1, Sr2, Ge, Te1, Te2, Te3, Te4 and Te5, a coarser mesh of k-points may change the gradient by up to a quarter, or by 0.04 × 10²¹ V/m² where it is small.", "Where the asymmetry is near 1, Vzz's sign and axis say little."]}, "run_times": {"this_property": ["r²SCAN+rVV10 single point with electric field gradients, 2 runs (18 atoms): 45 s (160 k-points) and 84 s (432 k-points) on 16 vCPUs (Intel Xeon).", "r²SCAN+rVV10 single point (18 atoms, 160 k-points): 60 s on 16 vCPUs (Intel Xeon).", "Together these used 50 vCPU-minutes."]}}